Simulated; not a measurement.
{"step": "CH4* → CH3* + H*", "covered_by": "CH3*, 12 in the cell, or 8.6 a nm²", "face": "Al₃Ta(110)", "about": "Part of a network of reactions for the thermal atomic layer deposition of Al3Ta on itself. The slab was cut from the crystal at rev-vdW-DF2's lattice (a = 3.846, c = 8.550 Å), and is 8.1 Å thick, with its lowest 57% of atoms held and Al outermost. In rev-vdW-DF2 it had the lowest surface energy of 23 endings of 9 low-index faces that aren't polar, each in its smallest cell, at chemical potentials midway between those of the film's equilibria with its two neighbouring solids. In rev-vdW-DF2's tests of this slab with Cl, CO and an adatom, a finer k-mesh than the energies' moved an energy of adsorption by up to 0.01 eV (0.7%), a wider cell (where the site was the same) by 0.01 eV (0.6%), and more held layers by 0.04 eV (2.3%), where the percentages are of those energies' mean size.", "method": "Plane-wave PAW DFT in our DFT code. rev-vdW-DF2 made the structures and vibrations, from starts that learned potentials proposed, and r²SCAN+rVV10, optB88-vdW and RPBE are single points on those structures. optB88-vdW is close kin to rev-vdW-DF2, so their agreement shows little. RPBE has no dispersion, so it binds large fragments too weakly, to the slab and to each other. A star marks what is adsorbed. Energies are electronic, with no zero-point energy unless they say so. PET-MAD ran with D3 dispersion. The slab is Al66Ta18, with its lowest 48 atoms held, in a cell of 1.40 nm² by 27.5 Å, with a dipole correction. Its k-mesh is 2×2 shifted for structures and 3×3 for energies, which are extrapolated from a Gaussian smearing of 0.2 eV. Each energy had a search for lower electronic states. rev-vdW-DF2's also tested for a magnet, and the other methods have spin only where it found one. In a bond or a structure the slab's atoms are marked (s) and the layer's (l), and z is from the slab's highest atom under the layer alone. Atoms count as bonded within 1.22 times the sum of their covalent radii plus 0.1 Å, and hollows of different stacking aren't told apart. Wavenumbers are with the slab held still, so by the reduced mass the stretch of a bond to one of its atoms is too low, by up to about half where that atom is much the lighter. The layer is held still too, so the stretch of a heavy atom's bond to one of its light atoms can be several times too low. The layer's copies are spectators, and whatever the equation names is added to them. Every structure has that same count, which stay whole on the slab but are arranged anew, and its energy is taken against the layer alone, as its own search arranged it, which needn't be the lowest way. What is added can squeeze the spectators into the rest of a small cell, which can cost more than on a wide face at this coverage. Only a metal atom that is added, bare or in a complex, may bond to spectators, and not if one of its ligands is their like. Any other bond to one counts as another species, and so as another step. Whether such a layer would form, or last at a process's temperature, isn't tested here. Each reactant and product is at its lowest found, in a cell of its own with the whole layer.", "the_layer_alone_in_rev-vdW-DF2": {"copies_by_their_bonds": {"C to 1 Al": 9, "C to 1 Al and 1 Ta; H to 1 Ta": 3}}, "search": "The learned potential PET-MAD began 18 scans and 40 guesses with the bonds half made, tried tops in 112 further arrangements of the spectators, and refined the lowest. DFT tried 3 of its lowest paths, and a lower one may exist. Moves between sites, of the spectators too, are taken to be faster than the step.", "known_errors": ["Against 15 barriers of small molecules on Ru, Rh, Ir and NiAl, derived from measurements (three are those of functionals that match molecular beams, one of them RPBE), the mean absolute error was 0.41 eV (46% of the mean size) in rev-vdW-DF2, 0.50 (55%) in r²SCAN+rVV10, 0.35 (39%) in optB88-vdW and 0.16 (18%) in RPBE. On average rev-vdW-DF2 put the 7 from the gas 0.56 eV (77%) too low, the 5 splittings on the surface 0.29 eV (31%) too low and the 3 recombinations 0.28 eV (22%) too high. In rev-vdW-DF2, 29 differences between them of over 0.2 eV (0.87 on average) were 58% off, and 86% had the right sign. So rev-vdW-DF2 missed our pass mark (0.2 eV and 25%, with differences under 50% off and 85% right in sign). RPBE met it. Trends between faces are barely tested. No measured case had a halogen, a precursor or a large ligand, or was on Mo or a silicide.", "That check is of clean faces. Among spectators only two values were checked, water's binding among O on Ru and CO's barrier to burning among O on Rh (with 0.44 of a layer, against the measured 0.5), and the mean absolute error was 0.18 eV (20% of the mean size) in rev-vdW-DF2, 0.33 (37%) in r²SCAN+rVV10, 0.18 (21%) in optB88-vdW and 0.27 (30%) in RPBE. These are too few for a pass.", "A lower arrangement may exist. A fragment that is no step's reactant has seldom had such a start.", "Of 161 random states and tops on covered faces, a search twice as long from another seed found one lower by over 0.1 eV for 29 (18%), by 1.12 eV at most, and only a higher one for 25. It found one for 1 of the 2 that had none.", "In 14 random cases with no spin in the narrower cells, VASP's r²SCAN+rVV10 gave the saddles' heights over their two ends within 0.008 eV of this program's on average (1.0% of their mean size), and 0.04 eV at worst."], "outcome": "The top is a saddle that was converged on DFT's forces, with a negative curvature along its mode. DFT relaxations from its two sides gave the structures before and after it. Those could stop at 0.05 eV/Å, so either may be a shelf and no true minimum.", "top_above_the_reactants_eV": {"covered": {"rev-vdW-DF2": 2.46, "r²SCAN+rVV10": 2.43, "optB88-vdW": 2.57, "RPBE": 3.21, "range": "0.78 eV, 29% of their mean size (0.14 eV without RPBE)"}, "clean": {"rev-vdW-DF2": 1.68, "r²SCAN+rVV10": 1.75, "optB88-vdW": 1.71, "RPBE": 1.83}}, "top_above_the_free_molecule_eV": {"covered": {"r²SCAN+rVV10": 2.29, "optB88-vdW": 2.39, "RPBE": 3.27, "signs": "agree"}, "clean": {"rev-vdW-DF2": 1.54, "r²SCAN+rVV10": 1.61, "optB88-vdW": 1.55, "RPBE": 1.88}}, "top_above_the_products_eV": {"covered": {"rev-vdW-DF2": 1.26, "r²SCAN+rVV10": 1.24, "optB88-vdW": 1.36, "RPBE": 1.29, "range": "0.12 eV, 9% of their mean size (0.12 eV without RPBE)"}, "clean": {"rev-vdW-DF2": 1.15, "r²SCAN+rVV10": 1.15, "optB88-vdW": 1.23, "RPBE": 1.16}}, "reaction_energy_eV": {"covered": {"r²SCAN+rVV10": 1.19, "optB88-vdW": 1.21, "RPBE": 1.92, "signs": "agree"}, "clean": {"rev-vdW-DF2": 0.53, "r²SCAN+rVV10": 0.6, "optB88-vdW": 0.49, "RPBE": 0.67}}, "rise_of_the_top_from_the_clean_face_eV": {"r²SCAN+rVV10": 0.68, "optB88-vdW": 0.84, "RPBE": 1.39, "signs": "agree"}, "rates": {"about": "By transition-state theory, at kT/h over the highest in free energy of the top and the two sides, with no tunnelling, diffusion or count of equivalent paths. Where two fragments meet, a constant is per site, and is to be multiplied by both coverages. The adsorbate's atoms vibrate harmonically on a rigid slab, with imaginary modes and those under 50 cm⁻¹ raised to that, which understates the entropy of what is loosely bound. They leave out the layer's own vibrations and the entropy of its arrangements.", "°C": [200, 300, 400], "forward": {"rev-vdW-DF2_zero_point_change_to_the_top_eV": -0.09, "rev-vdW-DF2_prefactor_over_the_top_at_300_°C_per_s": "5.4e+09", "log10_rate_constant_per_s": {"rev-vdW-DF2": [-15.5, -11.1, -8.1], "r²SCAN+rVV10": [-15.2, -10.9, -7.8], "optB88-vdW": [-16.7, -12.2, -8.9], "RPBE": [-23.5, -17.7, -13.7], "range": [8.3, 6.8, 5.9], "range_without_RPBE": [1.5, 1.3, 1.1]}}, "backward": {"rev-vdW-DF2_zero_point_change_to_the_top_eV": 0.01, "rev-vdW-DF2_prefactor_over_the_top_at_300_°C_per_s": "4.5e+12", "log10_rate_constant_per_s": {"rev-vdW-DF2": [-0.9, 1.4, 3.1], "r²SCAN+rVV10": [-0.7, 1.6, 3.3], "optB88-vdW": [-2.0, 0.6, 2.4], "RPBE": [-1.2, 1.2, 2.9], "range": [1.3, 1.0, 0.9], "range_without_RPBE": [1.3, 1.0, 0.9]}}, "from_the_gas": {"about": "Of an ideal gas that is trapped at every collision, and then either leaves or takes this step, on 15 sites a nm². It assumes a free way to where the path begins, which may be a ready hole in the layer, so the real chance may be orders of magnitude lower.", "collisions_per_site_and_s_at_10_Pa": [20000.0, 18000.0, 17000.0], "log10_chance_per_collision_if_the_way_in_is_free": {"rev-vdW-DF2": [-26.9, -22.6, -19.5], "r²SCAN+rVV10": [-26.5, -22.3, -19.3], "optB88-vdW": [-27.6, -23.2, -20.0], "RPBE": [-36.9, -30.9, -26.6], "range": [10.4, 8.6, 7.3], "range_without_RPBE": [1.1, 0.9, 0.7]}}}, "in_rev-vdW-DF2": {"apart": {"CH4*": "it lies clear of the slab", "CH3*": "C to 1 Al", "H*": "H to 1 Ta"}, "along_the_path": {"before": {"eV_against_the_top_on_the_structures_mesh": -2.25, "parting_C1–H4_Å": 1.1, "bonded": "it lies clear of the slab"}, "top": {"eV_against_the_top_on_the_structures_mesh": 0.0, "parting_C1–H4_Å": 1.5, "bonded": "C to 1 Ta; H to 1 Ta"}, "after": {"eV_against_the_top_on_the_structures_mesh": -0.87, "parting_C1–H4_Å": 2.74, "bonded": "C to 1 Al and 1 Ta; H to 2 Al and 1 Ta"}}, "at_the_top": {"bonds_to_the_slab_Å": {"C1–Ta(s)": [2.69], "H4–Ta(s)": [1.86]}, "own_bonds_Å": {"C1–H2": 1.09, "C1–H3": 1.1, "C1–H5": 1.09}, "bader_charge_e": "not given, as its basins were doubtful", "work_function_eV": {"the_layer_alone": 4.65, "with_it": 4.49}, "wavenumbers_cm-1": "979i 169 262 307 352 405 839 852 1217 1399 1417 1717 2973 3041 3075", "to_the_nearest_spectators_Å": ["H2–H(l) 1.87", "H3–H(l) 2.06", "H5–H(l) 2.10"]}}, "doubts": ["Some of these results are doubtful; see the notes after them."], "notes_on_the_results": {"doubts": ["In rev-vdW-DF2 1 of 5 starts of H* didn't stay as they were. The lowest of those moved an atom of the surface by 2.4 Å, 0.63 eV below the given state, which may be short-lived."]}, "run_times": ["a search for a fragment's layers with the learned potential PET-MAD (172 atoms): 5,309 s on 16 vCPUs (AMD EPYC).", "anneals by molecular dynamics, and relaxations with a learned potential, and not DFT (132 atoms): 122 s on one shared H100.", "relaxations with a learned potential, and not DFT (132 atoms): 1 s on one shared H100.", "rev-vdW-DF2 relaxation of a slab in our DFT code, 5 runs (132 atoms): 141 to 228 s each on 16 vCPUs (AMD EPYC, Intel Xeon).", "rev-vdW-DF2 single point on a slab in our DFT code, with a search for lower electronic states, 4 runs (132 to 137 atoms): 30 to 383 s each on 16 vCPUs (AMD EPYC, Intel Xeon).", "a search for a fragment's poses with the learned potential PET-MAD (89 atoms): 128 s on 16 vCPUs (AMD EPYC).", "a search for a step's saddles with the learned potential PET-MAD, 2 runs (89 to 137 atoms): 970 to 2,946 s each on 16 vCPUs (AMD EPYC).", "a search for a fragment's poses among spectators with the learned potential PET-MAD (137 atoms): 820 s on 16 vCPUs (Intel Xeon).", "rev-vdW-DF2 search for a saddle and its ends in our DFT code, with the learned potential PET-MAD choosing the steps (137 atoms): 1,627 s on 16 vCPUs (AMD EPYC).", "r²SCAN+rVV10 single point on a slab in our DFT code, with a search for lower electronic states, 2 runs (132 to 137 atoms): 161 to 265 s each on 16 vCPUs (AMD EPYC, Intel Xeon).", "optB88-vdW single point on a slab in our DFT code, with a search for lower electronic states, 2 runs (132 to 137 atoms): 67 to 70 s each on 16 vCPUs (AMD EPYC).", "RPBE single point on a slab in our DFT code, with a search for lower electronic states, 2 runs (132 to 137 atoms): 51 to 64 s each on 16 vCPUs (AMD EPYC, Intel Xeon).", "rev-vdW-DF2 force constants of an adsorbate by finite differences in our DFT code (137 atoms): 1,181 s on 16 vCPUs (Intel Xeon)."]}